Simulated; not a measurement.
{"formula": "AuSbS3", "space_group": "P2_1/c", "property": "orbital make-up of the electronic states", "method": {"name": "r²SCAN+rVV10, with Löwdin's projections of the states", "program": "our DFT code", "known_error": "In our tests on 61 crystals, our DFT code and VASP agreed within 0.05 eV on a centre and 1 point on a share nine times in ten, but another choice of orbitals often changes a share by 10 to 60% of itself, and typically moves a centre by 0.1 eV, or by 0.3 for an early metal's d and 0.7 for a metal's p."}, "notes": ["Our DFT code projects the states on free atoms' orbitals, made orthogonal by Löwdin's method, and our own script averages over energy, so counts and shares are approximate.", "A shell's centre is the mean energy of the middle 80% of its filled states, over all its element's atoms, and its marks are the means around their 10% and 90% points. Its count includes its share of the bonds, so a formally empty shell has one too.", "Energies are from the valence-band top, and states are counted down to −12 eV, or −17 for Sb 5s, Sb 5p and S 3p. A shell may have gaps between its marks, so its centre is a mean and needn't be a level. Weight in a distant band can pull a mark far out, and the centre too.", "The shares of the highest filled and the lowest empty state are means over any states that are degenerate with them. Those within 0.3 eV can differ, since a flatter band nearby can outweigh that state.", "The rest of the states lies in shells that aren't named, such as most elements' outer s, or in no orbital, as between the atoms. Most metals' empty p shells aren't projected on, so their neighbours' counts and shares take in part of that weight.", "These states are calculated without spin–orbit coupling, which would split Au 5d and Sb 5p.", "The remaining notes are on the crystal's structure and ground state.", "Without spin–orbit coupling, a narrow gap in r²SCAN+rVV10 of a compound of Sb, Te, Hg or Tl can be too wide as well as too narrow."], "structure": {"cell": {"a": 8.609, "b": 6.119, "c": 11.309, "beta": 119.13}, "sites": [["Au", "4e", 0.0942, 0.229, 0.1038], ["Sb", "4e", 0.2785, 0.7225, 0.2757], ["S", "4e", 0.0126, 0.0321, 0.3298], ["S", "4e", 0.1989, 0.5964, 0.5476], ["S", "4e", 0.38, 0.1412, 0.7508]], "relaxed_in": "r²SCAN+rVV10", "starting_structure": "a calculated one from the Alexandria database"}, "values": {"filled_shells": {"Au 5d": {"electrons_per_atom": 9.1, "centre_eV": -4.42, "lower_mark_eV": -6.1, "upper_mark_eV": -2.1}, "Sb 5s": {"electrons_per_atom": 1.8, "centre_eV": -8.13, "lower_mark_eV": -13.7, "upper_mark_eV": -2.0}, "Sb 5p": {"electrons_per_atom": 2.4, "centre_eV": null, "lower_mark_eV": null, "upper_mark_eV": -1.0}, "S 3p": {"electrons_per_atom": 4.6, "centre_eV": -2.63, "lower_mark_eV": -6.2, "upper_mark_eV": -0.5}}, "shares_within_0.3_eV_of_the_valence_band_top_percent": {"S 3p": 79, "Au 5d": 11, "Sb 5p": 4, "Sb 5s": 3, "the rest": 3}, "shares_within_0.3_eV_of_the_conduction_band_bottom_percent": {"S 3p": 58, "Au 5d": 24, "Sb 5p": 7, "the rest": 10}, "shares_of_the_highest_filled_state_percent": {"S 3p": 69, "Sb 5p": 12, "Sb 5s": 9, "Au 5d": 8, "the rest": 2}, "shares_of_the_lowest_empty_state_percent": {"S 3p": 54, "Au 5d": 25, "Sb 5p": 9, "the rest": 12}}, "ground_state": {"method": "r²SCAN+rVV10", "program": "our DFT code", "energy_above_hull_meV_per_atom": 88, "magnetic_order": "none"}, "notes_on_the_results": {"notes": ["Part of Sb 5p lies far down, among the s bands, which pull its lower mark down to −11.7 eV, and can pull its centre too, which comes out at −3.83 eV, so neither is given as a value."]}, "run_times": {"this_property": ["Our DFT code, r²SCAN+rVV10 single point with density of states (20 atoms, 60 k-points, 378-point k-mesh for the density of states): 49 s on 16 vCPUs (AMD EPYC)."]}}